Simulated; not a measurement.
{"formula": "CaLaMgTaO6", "space_group": "Pc", "property": "piezoelectric response", "method": {"name": "r²SCAN, from the Berry phases and stresses of strained cells, the Born charges and the vibrations at Γ, at 0 K", "program": "dft", "known_error": "In our tests of r²SCAN on three crystals like wurtzite, d₃₃ was 2 to 20% from the measured one, and a soft crystal's coefficients, or those whose electrons' and atoms' parts largely cancel, can be much further off."}, "notes": ["The coefficients are the independent ones of one domain, in Voigt's notation, with x along a and y in the plane of a and b. e is for a held strain, and d for a free crystal. Both change sign in the inverted crystal.", "The values leave out spin–orbit coupling.", "The remaining notes are on the crystal's structure and ground state.", "In a wide-gap oxide of Ti, V, Nb, Ta, Mo or W, the gap in r²SCAN is typically 0 to 15% below the measured edge of absorption, by our tests."], "structure": {"cell": {"a": 5.54, "b": 5.644, "c": 9.63, "beta": 125.04}, "sites": [["Ca", "2a", 0, 0.2026, 0], ["La", "2a", 0.4777, 0.2885, 0.4974], ["Mg", "2a", 0.2373, 0.2501, 0.7493], ["Ta", "2a", 0.7358, 0.2481, 0.2473], ["O", "2a", 0.0648, 0.0441, 0.2923], ["O", "2a", 0.4036, 0.4478, 0.2035], ["O", "2a", 0.4879, 0.0357, 0.7024], ["O", "2a", 0.5854, 0.2736, 0.0053], ["O", "2a", 0.8976, 0.2211, 0.4927], ["O", "2a", 0.9841, 0.465, 0.7983]], "relaxed_in": "r²SCAN", "starting_structure": "a calculated one from the Materials Project"}, "values": {"largest_longitudinal_e_C_per_m2": 0.21, "largest_longitudinal_d_pC_per_N": 1.5, "largest_shear_d_pC_per_N": 2.5, "size_of_hydrostatic_d_pC_per_N": 0.6, "largest_longitudinal_g_mV_m_per_N": 7.1, "largest_thickness_coupling_k2_percent": 0.1, "largest_shear_thickness_coupling_k2_percent": 0.2, "largest_clamped_film_e31f_C_per_m2": 0.33, "largest_harvesting_figure_GPa": 0.5, "e_C_per_m2": {"e11": 0.21, "e12": -0.17, "e13": -0.16, "e15": 0.07, "e24": -0.06, "e26": -0.1, "e31": -0.06, "e32": 0.05, "e33": -0.19, "e35": 0.15}, "d_pC_per_N": {"d11": 1.4, "d12": -0.9, "d13": -0.9, "d15": 0.7, "d24": -0.6, "d26": -1.3, "d31": -0.1, "d32": 0.6, "d33": -1.0, "d35": 1.7}, "elastic_constants_GPa": {"C11": 276, "C12": 101, "C13": 107, "C22": 244, "C23": 98.6, "C33": 253, "C44": 102, "C55": 90.9, "C66": 74.3, "C15": 3.1, "C25": -1.5, "C35": 0.1, "C46": 2.6}}, "ground_state": {"method": "r²SCAN", "program": "dft", "energy_above_hull_meV_per_atom": 0, "magnetic_order": "none"}, "notes_on_the_results": {"notes": ["The longitudinal e is largest in size along (x, y, z) = (0.99, 0.00, 0.17), at +0.21 C/m². Of that, −0.06 comes from the electrons with the atoms held, and +0.27 from the atoms' shifts, to which the vibration at 324 cm⁻¹ (73% O and 17% Mg, by kinetic energy) gives +0.26.", "A plate's most nearly longitudinal thickness vibration has a coupling k² of up to 0.1%, with the plate's normal along (x, y, z) = (0.99, 0.00, 0.13). Along it, the static permittivity with the cell held is 23.3, and the stiffness against stretching is 278 GPa. A shear thickness vibration's k² is up to 0.2%, with the normal along (x, y, z) = (0.47, 0.00, 0.88). Its motion is along (x, y, z) = (0.85, 0.00, −0.53), with an e of 0.21 C/m² in size and a stiffness at zero field of 83.0 GPa. The static permittivity along that normal is 25.6.", "In a film that its substrate holds in the plane, the transverse coefficient e₃₁,f, which is the charge on its faces for a stretch in the plane, is up to 0.33 C/m² in size, with the film's normal along (x, y, z) = (0.90, 0.00, 0.43). With that normal, e₃₁,f is −0.33 C/m² for a stretch along (x, y, z) = (−0.43, 0.00, 0.90), against −0.20 for one across that. Of the −0.33, −0.02 comes from the electrons with the atoms held, and −0.31 from the atoms' shifts, to which the vibration at 262 cm⁻¹ (69% O and 24% Ta, by kinetic energy) gives −0.18. The harvesting figure e₃₁,f²/ε is up to 0.50 GPa, with the normal along (x, y, z) = (0.91, 0.00, 0.42), where the film's relative permittivity is 24.0.", "In size, the largest longitudinal d is 1.5 pC/N, along (x, y, z) = (0.98, 0.00, 0.17). The largest voltage coefficient g of a plate with electrodes on its faces, which is d over the free crystal's permittivity, both along its normal, is 7.1 mV m/N, along (x, y, z) = (0.99, 0.00, 0.15). The largest shear coefficient of any cut is 2.5 pC/N in size, with the field along (x, y, z) = (0.50, 0.00, 0.86), and the shear in a plane that contains the field. The hydrostatic coefficient, which is the polarisation that an equal pressure on all sides gives, is 0.6 pC/N in size."]}, "run_times": {"this_property": ["r²SCAN DFPT Γ-point phonons, permittivity and Born charges with their ground state (20 atoms, 36 k-points, further k-points of its own for the field's response): 63 s on 16 vCPUs (AMD EPYC).", "r²SCAN single point with Berry-phase polarisation, 5 runs (20 atoms, 100 k-points): 21 to 38 s each on 4 vCPUs (AMD EPYC), summing to 2.5 min.", "r²SCAN single point with Berry-phase polarisation, 4 runs (20 atoms, 100 k-points): 13 to 19 s each on 16 vCPUs (AMD EPYC), summing to 63 s.", "Together these used 44 vCPU-minutes."]}}